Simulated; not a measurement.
{"property": "core-level binding energies and their shifts (XPS)", "surface": "amorphous HfO₂ with 6.7 OH per nm²", "species": "GaMe3 (trimethylgallium), adsorbed whole. Its Ga is bonded to 1 O of the surface.", "structure_from": "r²SCAN+rVV10 in our DFT code relaxed it, after a search with a learned potential. It's the lowest structure found in which the adsorbate stays whole, and its reactions, which may lead lower, weren't searched for. In that functional it lies at -1.17 eV from the clean slab and the free adsorbate.", "series": ["Core levels after adsorption of compounds of Ga on amorphous HfO₂ with 6.7 OH per nm², changing the ligands", "Core levels after adsorption of the compounds MMe3 on amorphous HfO₂ with 6.7 OH per nm², changing the central atom M", "Core levels after adsorption of GaMe3 on hydroxylated amorphous oxides, changing the oxide", "Core levels after adsorption of GaMe3 on hydroxylated HfO₂, changing its form and face", "Core levels after adsorption of GaMe3 on amorphous HfO₂, changing how the surface is ended"], "slab": "The slab was cut from a glass that the learned potential PET-MAD-S 1.6 quenched from the melt, and that r²SCAN+rVV10 relaxed to zero stress. Its lower part is held, and carries three split water molecules. That potential placed the water, and annealed the slab, and r²SCAN+rVV10 then chose among several forms. Here its cell has 63 O, 28 Hf, 23 H, Ga and 3 C in all, on 1.19 nm², which makes 0.84 of the added species per nm². This is one patch of 1.2 nm² of one glass, whose sites differ from each other and from other patches'.", "definition": "A binding energy is the energy that takes one electron out of that atom's core shell, with the other electrons relaxed and the nuclei held, as in the main line of an X-ray photoelectron spectrum (XPS). It counts from the clean face's vacuum level, with the substrate's own lines held where they are on the clean face, as spectra are aligned in practice. A measured spectrum counts from the sample's Fermi level, and so lies several eV lower, so it's the distances between the lines here, the substrate's included, that compare with one. A shift is this line less the other, so that a positive one is a higher binding energy. Its initial-state part is the change in the depth of the shell's Kohn–Sham level without a hole, and its final-state part is the rest, which is negative where the hole is better screened. Satellites, multiplets and vibrations are left out.", "method": "Plane-wave PAW DFT in VASP 6.6.1, in r²SCAN, HSE06 and PBEsol, all on that one structure, with a cutoff of 450 eV, real-space projectors, Gaussian smearing of 0.05 eV, the Γ point, and the Coulomb kernel cut off across the vacuum. The PAW files are O, Hf_sv_GW, H, Ga_d and C. Each energy is the difference of two self-consistent total energies, with and without the hole (ΔSCF). The hole is spherical and has no spin, and the rest of the core is frozen. The runs have no spin. The electron leaves the slab. Our own classical correction turns the thin slab, with a hole in every cell, into a thick solid with one hole. It treats the hole as a charge in a layered dielectric (after Komsa and Pasquarello, Phys. Rev. Lett. 110, 095505, 2013), whose permittivity is the slab's own answer to a field in r²SCAN. With a hole the bands' fillings are held, with few or no empty bands, so VASP's warnings of too few bands and of their order are expected. The energy is minimised until a step gains under 3 meV, or for at most 16 steps (twice, if those still gain over 30), in PBEsol from the ground state's orbitals, and then in each other functional from the last one's. That aims at the state which grows out of the ground state, though where the hole pulls an empty level down, electrons can drift into it. Charges are Bader's, from critic2, and count the hole's own. They're only a rough guide to a shift, since a hole makes its atom's basin swell, and the border between two atoms of one element moves easily. So a species' gain of Bader electrons overstates what the hole draws from the slab, most of all where its atom is bonded to the surface. A bond here is a distance within about 0.4 Å of the sum of two covalent radii.", "scale": "The calculation gives only differences, so each functional is made to match one measured line of each element, which no shift depends on: Ga 2p3/2 at 1116.4 eV from the Fermi level in gallium (as given by the X-Ray Data Booklet), with HSE06 made to match r²SCAN on GaMe3 gas instead; C 1s at 290.84 eV in CH4 gas (as given by Wang and Chong, 2025); O 1s at 539.9 eV in H2O gas (as given by Ozaki et al., 2016); Hf 4f7/2 at 14.2 eV from the Fermi level in hafnium (as given by the X-Ray Data Booklet), with HSE06 made to match r²SCAN on HfCl4 gas instead. ", "known_errors": "Our lab check was on OH, water and small molecules on oxides, half of them on TiO₂. r²SCAN missed 14 measured shifts between two lines of one element in one sample by 0.30 eV on average, or 11% of their mean size (HSE06 by 0.31 eV and PBEsol by 0.29 eV), and by 1.1 at most, and had the right sign in 14 of the 14 of 0.2 eV or more. It missed 4 distances between lines of unlike elements by 0.34 eV on average, or 0.16% (HSE06 by 0.26 eV and PBEsol by 0.53 eV), and by 0.5 at most. That met our own marks. It had no case like this one, with such a species on this sort of substrate, so these values' errors may be larger. The scale of Ga and Hf is set in a metallic crystal, and carries over to other materials less well. On such scales r²SCAN's binding energies of gases were off from measurements by -0.1 to +0.1 eV for Sn, -1.2 to -0.3 eV for Ti, -1.1 to -0.3 eV for Cr, +0.3 to +0.4 eV for Fe and +0.2 to +0.9 eV for Co (at most 0.3%), and no other element was tested. A distance between such a line and another element's has that error too, and shifts between like compounds should be surer. On the molecules by which we chose the PAW files, r²SCAN's shifts differed on average from those of all-electron PySCF, whose whole core relaxes, by 0.04 eV for Ga (2%; 4 molecules; 0.29 eV in the final-state part alone), 0.05 eV for C (1%; 10 molecules; 0.03 eV in the final-state part alone), 0.03 eV for O (2%; 8 molecules; 0.05 eV in the final-state part alone) and 0.04 eV for Hf (2%; 3 molecules; 0.25 eV in the final-state part alone). In tests on a few insulators and semiconductors, a line moved by 0.03 eV on average and 0.16 at most with the holes twice as far apart, at the same coverage (21 holes, in PBEsol); by 0.03 eV on average and 0.10 at most with a thicker slab (9 holes, in PBEsol); by 0.01 eV on average and 0.08 at most with a finer k-mesh (15 holes, in PBEsol); by 0.03 eV on average and 0.13 at most with a cutoff of 600 eV and exact projectors (9 holes, in r²SCAN). Between our thin slabs of one compound, the distance of the substrate's own lines from each other varies by up to about 0.4 eV (0.7 in SrTiO₃). No shift of a surface species from a free molecule was checked against measurements, and such a one also has the error of the face's vacuum level. The lines are for this coverage, and include the field of the species in the other cells. In three PBEsol tests outside metals, a quarter of the coverage moved a line by 0.14 to 0.37 eV, or 14 to 27% of the species' change to the vacuum level. A line also depends on its structure: bonds 0.02 Å shorter moved one molecule's Hf 4f by 0.22 eV.", "substrate": {"about": "Its own lines are of a hole on one atom near the clean slab's middle, which is only 6 Å under its outermost atoms, moved by their initial-state shifts to the mean of that element's atoms there.", "binding_energy_eV": {"Hf 4f7/2": {"r²SCAN": 20.53, "HSE06": 20.5, "PBEsol": 20.19}, "O 1s": {"r²SCAN": 534.35, "HSE06": 534.35, "PBEsol": 534.51}}, "standard_deviation_of_those_atoms'_levels_in_r²SCAN_eV": {"Hf": 0.2, "O": 0.3}, "electronic_permittivity_in_the_slab's_middle_in_r²SCAN": 4.4, "change_of_the_vacuum_level_from_the_clean_face's_in_r²SCAN_eV": 0.59}, "lines": [{"line": "Ga 2p3/2", "atom": "Ga1", "which_is": "Ga in GaMe3, bonded to 3 C, and to O of the surface", "atoms_like_it_with_itself": 1, "bond_lengths_ang": {"C": [1.98, 1.99, 2.01], "surface O": [2.05]}, "height_over_the_clean_face's_outermost_heavy_atom_ang": 0.5, "binding_energy_eV": {"r²SCAN": 1120.47, "HSE06": 1120.49, "PBEsol": 1120.36}, "shifts": [{"from": "free GaMe3's Ga bonded to 3 C", "eV": {"r²SCAN": -2.69, "HSE06": -2.67, "PBEsol": -2.72}, "initial-state_part_in_r²SCAN_eV": -1.56, "final-state_part_in_r²SCAN_eV": -1.13}], "in_r²SCAN": {"bader_charge_without_and_with_the_hole_e": [1.36, 1.65], "species'_gain_of_bader_electrons_with_the_hole": 0.14, "correction_for_the_hole's_images_already_included_eV": 2.98}}, {"line": "C 1s", "atom": "C2", "which_is": "C in GaMe3, bonded to 3 H and Ga", "atoms_like_it_with_itself": 3, "bond_lengths_ang": {"H": [1.09, 1.09, 1.09], "Ga": [1.98]}, "height_over_the_clean_face's_outermost_heavy_atom_ang": -0.1, "binding_energy_eV": {"r²SCAN": 287.47, "HSE06": 287.5, "PBEsol": 287.52}, "shifts": [{"from": "free GaMe3's C bonded to 3 H and Ga", "eV": {"r²SCAN": -2.11, "HSE06": -2.1, "PBEsol": -2.15}, "initial-state_part_in_r²SCAN_eV": -0.96, "final-state_part_in_r²SCAN_eV": -1.15}], "in_r²SCAN": {"bader_charge_without_and_with_the_hole_e": [-0.34, -1.19], "species'_gain_of_bader_electrons_with_the_hole": 0.09, "range_of_the_like_atoms'_initial-state_shifts_from_this_one_eV": [-0.01, 0.14], "correction_for_the_hole's_images_already_included_eV": 2.92}}, {"line": "O 1s", "atom": "O3", "which_is": "surface O bonded to H and Hf, and to Ga of the species", "atoms_like_it_with_itself": 1, "bond_lengths_ang": {"H": [0.98], "Hf": [2.05], "species Ga": [2.05]}, "hydrogen_bonds": ["donated to O, 1.83 Å from the H"], "height_over_the_clean_face's_outermost_heavy_atom_ang": -1.3, "binding_energy_eV": {"r²SCAN": 535.57, "HSE06": 535.55, "PBEsol": 535.57}, "shifts": [{"from": "the substrate's own line", "eV": {"r²SCAN": 1.22, "HSE06": 1.2, "PBEsol": 1.06}, "initial-state_part_in_r²SCAN_eV": 0.4, "final-state_part_in_r²SCAN_eV": 0.82}], "in_r²SCAN": {"bader_charge_without_and_with_the_hole_e": [-1.35, -0.83], "correction_for_the_hole's_images_already_included_eV": 2.73}}], "agreement_of_the_functionals": {"shifts_whose_sign_they_agree_on": 3, "shifts_whose_sign_they_disagree_on": 0, "their_mean_span": "0.09 eV, or 4% of the shifts' mean size"}, "clean_face's_top_atoms'_binding_energies_in_r²SCAN_eV": ["O bonded to H and 2 Hf, 2.6 Å deep: 535.39", "O bonded to H and 2 Hf, 1.3 Å deep: 536.52", "O bonded to H and Hf, 1.5 Å deep: 535.20", "O bonded to 3 Hf, 3.4 Å deep: 534.43", "O bonded to 4 Hf, 3.5 Å deep: 533.94", "O bonded to 4 Hf, 3.2 Å deep: 534.44"], "structure": {"about": "In Å, with z along the outward normal. The atoms with lines are numbered, and the rest of the species and the slab's nearest atoms follow.", "cell_ang": [[11.045, 0.0, 0.0], [-0.301, 10.819, 0.0], [0.0, 0.0, 25.0]], "atoms": ["Ga1 0.00 0.00 0.00", "C2 1.65 0.95 -0.55", "O3 -0.69 -0.84 -1.74", "C -1.62 1.08 0.49", "H -2.44 0.96 -0.22", "H -1.42 2.15 0.61", "H -2.00 0.72 1.45", "C 0.26 -1.66 1.07", "H 1.05 -1.54 1.81", "H 0.55 -2.49 0.42", "H -0.65 -1.94 1.62", "H 2.31 0.30 -1.13", "H 1.48 1.86 -1.12", "H 2.20 1.24 0.34", "H -1.42 -1.38 -1.37", "H -1.31 2.00 -1.53", "Hf -0.07 -1.50 -3.57", "H -1.87 -2.86 0.08", "O 2.08 2.37 -3.59", "O -1.69 -2.78 -3.17", "O 1.96 -1.33 -3.33", "O -2.55 -2.56 -0.53", "O -1.25 2.73 -2.16", "O 0.37 0.58 -4.05", "O 4.51 0.48 -3.09", "H -4.37 -1.22 -0.96", "Hf 2.63 0.45 -4.17", "Hf 0.07 2.81 -3.78", "O 6.63 2.55 -2.24", "H 6.06 2.58 -1.47", "H -1.78 -3.22 -4.09"]}, "run_times": ["the ground state of a slab in VASP, in PBEsol and then r²SCAN and then HSE06, with its answer to a field (118 atoms): 3,691 s on 16 vCPUs (AMD EPYC).", "a core hole of a slab in VASP, in PBEsol and then r²SCAN and then HSE06, 3 runs (118 atoms): 1,059 to 2,482 s each on 16 vCPUs (AMD EPYC, Intel Xeon)."]}